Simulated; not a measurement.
{"formula": "SiSe2", "space_group": "Ibam", "property": "the band gap in LAK, TASK, mTASK or HLE17, semilocal stand-ins for a hybrid", "method": {"name": "a meta-GGA made for gaps, starting from the crystal as relaxed in r²SCAN+rVV10", "program": "VASP 6.6.1", "settings": {"functional": "TASK"}, "run_in": "TASK", "in_general": "Each meta-GGA is self-consistent on the ground state's structure and magnetic order, without spin–orbit coupling. In our tests against measured gaps, mean errors for s–p semiconductors and wide-gap insulators were: TASK +0.1 and −0.5 eV, mTASK +0.4 and +0.5, LAK −0.2 and −2.4, HLE17 −0.3 and −1.7, and r²SCAN −0.6 and −2.5. All were low for oxides with empty d shells, and TASK averaged −0.7 in oxides and fluorides. VASP gives the levels, and our own scripts find the band edges. Any check in GPAW calls Libxc through a wrapper of our own for LAK and HLE17, and makes some of its PAW files afresh."}, "structure": {"cell": {"a": 5.999, "b": 9.57, "c": 5.849}, "sites": [["Si", "4a", 0, 0, 0.25], ["Se", "8j", 0.2146, 0.1244, 0]], "relaxed_in": "r²SCAN+rVV10", "starting_structure": "a measured one from the Crystallography Open Database"}, "values": {"band_gap_in_TASK_in_eV": 2.92, "excess_of_the_least_direct_gap_over_the_band_gap_in_TASK_in_eV": 0.21}, "notes_on_the_results": {"notes": ["Band gap in TASK, by VASP, on the structure that r²SCAN+rVV10 gave: 2.92 eV, indirect, from a point near k = (0.6, 0, 0) to the zone-boundary point k = (0, 1, 0). The least direct gap is 3.12 eV, at the zone-boundary point k = (0, 1, 0). Here k is in the reciprocal axes of the conventional cell.", "Band gap in r²SCAN+rVV10 itself, by our DFT code in the ground state: 2.01 eV, indirect, from a point near k = (0.6, 0, 0) to the zone-boundary point k = (0, 1, 0)."]}, "run_times": {"this_calculation": ["VASP, TASK ground state and band-edge search (6 atoms, 72 k-points): 78 s on 16 vCPUs (AMD EPYC)."]}}